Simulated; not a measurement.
{"formula": "Ca2YbSbO6", "space_group": "Pc", "property": "Mössbauer parameters", "of": {"nucleus": "121Sb"}, "method": {"name": "r²SCAN", "program": "dft", "known_error": "In our tests its isomer shifts missed 16 measured ones by 0.5 mm/s on average, and its quadrupole couplings missed 83 measured ones of various elements, three of them Sb's, by 10% in the median."}, "notes": ["The parameters are for atoms at rest. Velocities are for the γ ray of 37.13 keV. The coupling is eQVzz, for the ground level's tabulated quadrupole moment Q of −543 mb (Stone, IAEA, INDC(NDS)-0833, 2021).", "The hyperfine field rests on the calculated magnetic order, leaves out its orbital and dipolar parts, and isn't given as a value. At Sb in Pd₂MnSb it was 15% too large (Phys. Rev. C 13, OSTI 7362589).", "The isomer shift is against InSb, from the density at the nucleus by a straight line that is fitted to the measured shifts of 16 sites. In our tests that line put InSb itself at +0.47 mm/s, and not at zero. How well it ranks similar crystals hasn't been tested.", "Spin–orbit coupling is left out, which can move the gradients at and beside Yb and Sb. In our tests it moved some heavy elements' by next to nothing, and Bi's in Bi₂Se₃ by over half.", "The gradients are those of the magnetic state, whose order, uneven filling of the orbitals or slight distortion can give a site a gradient or an asymmetry that the structure's symmetry forbids.", "The remaining notes are on the crystal's structure and ground state.", "r²SCAN binds trivalent Yb too weakly, by about 0.6 eV for each Yb atom beyond its usual error, and divalent YbCl₂ by 0.4, in our tests against measurement. It also puts Yb's filled 4f levels too high, which narrows the gap of a compound of divalent Yb or closes it.", "Beside the open 4f shell of trivalent Ce, Eu or Yb, the gap in r²SCAN usually opens at the 4f levels, and was 4 to 8 times too narrow in our tests on five oxides.", "With spin–orbit coupling a gap in r²SCAN is usually too narrow, so it needn't be nearer the real one than the gap without.", "r²SCAN can choose the wrong magnetic order, or give one to a crystal that really has none."], "caution": "The crystal's structure or ground state is in some doubt; see the notes after the results.", "values": {"sites": {"Sb": {"isomer_shift_mm_per_s": 8.17, "quadrupole_coupling_mm_per_s": 1.42, "Vzz_1e21_V_per_m2": -3.24, "asymmetry": 0.73, "Vzz_axis": "towards a neighbouring O", "contact_hyperfine_field_T": null}}}, "structure": {"cell": {"a": 5.533, "b": 5.817, "c": 9.692, "beta": 123.83}, "sites": [["Ca", "2a", 0, 0.2017, 0], ["Ca", "2a", 0.2292, 0.2515, 0.7437], ["Yb", "2a", 0.4483, 0.3055, 0.4763], ["Sb", "2a", 0.7349, 0.2394, 0.2501], ["O", "2a", 0.009, 0.4923, 0.8401], ["O", "2a", 0.0891, 0.0659, 0.3107], ["O", "2a", 0.395, 0.4089, 0.2132], ["O", "2a", 0.5092, 0.0571, 0.6705], ["O", "2a", 0.6231, 0.3289, 0.024], ["O", "2a", 0.822, 0.1733, 0.4776]], "relaxed_in": "r²SCAN", "starting_structure": "a guess, made by putting other elements into another crystal's structure, and relaxing or resizing it with learned potentials"}, "ground_state": {"method": "r²SCAN", "program": "dft", "energy_above_hull_meV_per_atom": 0, "magnetic_order": "ferromagnetic", "kind_of_order_is_decided_in_this_method": false}, "notes_on_the_results": {"notes": ["At Sb the calculation gives a contact hyperfine field of −0.7 T, counted as positive along the crystal's net spin moment.", "By Löwdin's projections, Sb's valence shell holds 0.95 s and 1.78 p electrons, of which the p orbital along the axis of Vzz holds 0.59 electrons, and the two across it 0.59 each on average. These counts move charge from anions to cations, so they compare only between sites with like neighbours, and to about 0.03 electron. In our tests an imbalance of under 0.2 electron followed the gradient poorly. In a few test crystals an s electron was worth about −19 mm/s of shift, and a p electron +1.", "The remaining notes are on the crystal's structure and ground state.", "The magnetic order is undecided, since the lowest states are too close to rank with confidence."]}, "run_times": {"this_property": ["r²SCAN single point with electric field gradients (20 atoms, 150 k-points, spin-polarised): 2.9 min on 16 vCPUs (AMD EPYC).", "r²SCAN single point (20 atoms, 150 k-points, spin-polarised): 10 min on 16 vCPUs (Intel Xeon).", "Together these used 3.5 vCPU-hours."]}}